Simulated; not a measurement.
{"formula": "K4GaBr7", "space_group": "C2", "property": "spin–orbit splittings at the band edges", "method": {"name": "r²SCAN with spin–orbit coupling", "program": "dft", "known_error": "In our tests on 11 semiconductors with no atom heavier than tellurium, r²SCAN's split-off energies were typically 5% under the measured ones (in Carrier and Wei, arXiv:cond-mat/0403409), while its gaps are usually too narrow, and its spin splittings have had only one test against measurement (Sakano et al., arXiv:1205.3005)."}, "notes": ["The bands, and so the gap, were made self-consistent with spin–orbit coupling, with no atom moved.", "Coordinates of k are in the reciprocal axes of the conventional cell.", "The remaining notes are on the crystal's structure and ground state.", "The gap of a halide in r²SCAN+rVV10 is typically 25 to 35% too narrow, by our tests."], "structure": {"cell": {"a": 14.254, "b": 6.56, "c": 9.858, "beta": 114.35}, "sites": [["K", "4c", 0.1094, 0, 0.7836], ["K", "4c", 0.1426, 0.4882, 0.4888], ["Ga", "2a", 0, 0.5, 0], ["Br", "2a", 0, 0.8535, 0], ["Br", "4c", 0.0855, 0.4977, 0.7892], ["Br", "4c", 0.1269, 0.9851, 0.4705], ["Br", "4c", 0.1463, 0.329, 0.1621]], "relaxed_in": "r²SCAN+rVV10", "starting_structure": "a guess, made by putting other elements into a known structure and scaling its cell"}, "values": {"r²SCAN_gap_without_the_coupling_eV": 3.22, "r²SCAN_gap_with_the_coupling_eV": 3.15, "valence_top_at": "near k = (0.02, 0.06, −0.02)", "conduction_bottom_at": "Γ", "valence_spin_splitting_meV": 8, "valence_spin_splitting_coefficient_α_eV_Å": 0.07, "conduction_spin_splitting_meV": 0, "conduction_spin_splitting_coefficient_α_eV_Å": "under 0.05"}, "ground_state": {"method": "r²SCAN+rVV10", "program": "dft", "energy_above_hull_meV_per_atom": 79, "magnetic_order": "none"}, "notes_on_the_results": {"notes": ["Without the coupling, neither edge is a threefold level that lies clear of the other bands, so no split-off energy is given.", "Spins at the valence edge: the band's two branches lie 7.8 meV apart. The edge lies 0.061 Å⁻¹ from Γ, where time reversal makes them meet, and 1.5 meV higher than the band there. Near Γ they part by 2αk, with a linear coefficient α of 0.07 eV Å along [0 1 0], under 0.05 roughly along [2 0 3], and next to nothing at right angles to both. The spins turn the opposite way to k as k goes round the point, in Dresselhaus's pattern. Their component along any one axis makes up at most 79% of their squared length, with each direction of k weighted by its splitting squared. But the spin–orbit field that splits the branches keeps less to one axis than the spins do, since they follow it more fully along some axes than along others. The field's share, which is the largest α² over the sum of α² along α's three principal axes, is 67%, and counts as the overall share. Rashba's pattern makes up 7% of the spins' squared length, with the same weights.", "Spins at the conduction edge: the band's two branches lie within 1 meV of each other. Near Γ they have no splitting that is linear in k, or one with a coefficient under 0.05 eV Å. The fit gives about 0.016, which is too small to be resolved here."]}, "run_times": {"this_property": ["r²SCAN single point, 2 runs (12 atoms): 16 s (30 k-points) and 65 s (100 k-points) on 4 vCPUs (Intel Xeon).", "r²SCAN single point with band energies (12 atoms, 30 k-points, bands at 64 k-points): 20 s on 16 vCPUs (Intel Xeon).", "r²SCAN single point with band energies, 2 runs (12 atoms, 30 k-points): 37 s (bands at 17 k-points) and 56 s (bands at 28 k-points) on 4 vCPUs (Intel Xeon).", "r²SCAN+SOC single point with band energies (12 atoms, 30 k-points, with a search for the band edges over many further k-points): 77 s on 16 vCPUs (Intel Xeon).", "Together these used 37 vCPU-minutes."]}}